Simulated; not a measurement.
{"formula": "KMnAcCl6", "space_group": "P-31c", "property": "altermagnetism and spin splitting", "method": {"name": "r²SCAN+U+rVV10 (U = 1.7 eV on Mn)", "program": "dft", "known_error": "Its classing of a given order agreed with a second analysis for all 137 antiferromagnets in our tests, so it is as sure as the calculated order and structure."}, "notes": ["These values belong to the calculated collinear order, which may well not be the real one, and another order would have others.", "The values leave out spin–orbit coupling.", "The remaining notes are on the crystal's structure and ground state.", "In our tests on five chlorides and bromides, the gap in r²SCAN with a U was up to 1.5 eV too narrow.", "r²SCAN+U+rVV10 can choose the wrong magnetic order, or give one to a crystal that really has none."], "caution": "The crystal's structure or ground state is in some doubt; see the notes after the results.", "values": {"is_altermagnet": false, "largest_spin_moment_within_a_sphere_μB": 4.51}, "structure": {"cell": {"a": 7.112, "c": 12.676}, "sites": [["K", "2b", 0, 0, 0], ["Mn", "2c", "1/3", "2/3", 0.25], ["Ac", "2d", "2/3", "1/3", 0.25], ["Cl", "12i", 0.0361, 0.3812, 0.1326]], "relaxed_in": "r²SCAN+U+rVV10 (U = 1.7 eV on Mn)", "starting_structure": "a calculated one from the Alexandria database"}, "ground_state": {"method": "r²SCAN+U+rVV10", "program": "dft", "energy_above_hull_meV_per_atom": 103, "magnetic_order": "antiferromagnetic", "kind_of_order_is_decided_in_this_method": false}, "notes_on_the_results": {"notes": ["In the calculated order, spins are parallel out to 7.11 Å, and opposed in all of the Mn–Mn pairs at 7.55 Å and in all at 10.37 Å. The real crystal's pattern can be another.", "It isn't an altermagnet, since an inversion takes one spin's atoms to the other's, which makes the two spins' bands the same at every k-point. None of the orders that were searched is one.", "The remaining notes are on the crystal's structure and ground state.", "The magnetic order is undecided, since the lowest states are too close to rank with confidence. The spins lie 7.1 Å or more apart and hardly couple, so they would be paramagnetic at all but the lowest temperatures.", "The gap depends on the order: in r²SCAN+U+rVV10 and on the same k-points, another state, with a net moment of 5.0 μB per formula unit, has a gap that is 0.11 eV narrower."]}}